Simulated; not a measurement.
{"formula": "Pt4GaSb", "space_group": "P4/mmm", "property": "band gap", "method": {"name": "HSE06, without phonons or spin–orbit coupling, but for the values that name the coupling", "program": "dft", "known_error": "In our tests HSE06 closed several narrow gaps, of up to 0.3 eV, and an optical one of 0.75 eV. A zero can also be false where the real crystal has a lower symmetry."}, "structure": {"cell": {"a": 3.984, "c": 6.767}, "sites": [["Pt", "4i", 0, 0.5, 0.2331], ["Ga", "1a", 0, 0, 0], ["Sb", "1d", 0.5, 0.5, 0.5]], "relaxed_in": "r²SCAN", "starting_structure": "a calculated one from the Alexandria database"}, "values": {"band_gap_eV": 0.0, "band_gap_with_spin_orbit_eV": 0.0}, "ground_state": {"method": "r²SCAN", "program": "dft", "energy_above_hull_meV_per_atom": 28, "band_gap_eV": 0.0, "band_gap_with_spin_orbit_eV": 0.0, "magnetic_order": "none"}, "notes_on_the_results": {"notes": ["When HSE06 is made self-consistent with spin–orbit coupling, there is still no gap."]}, "run_times": {"this_property": ["HSE06 single point with band energies (6 atoms, 128 k-points, bands at 8 k-points): 13 s on 16 vCPUs (AMD EPYC).", "r²SCAN+SOC single point with band energies (6 atoms, 294 k-points, with a search for the band edges over many further k-points): 10 s on 16 vCPUs (AMD EPYC).", "HSE06+SOC single point with band energies (6 atoms, 128 k-points, bands at 3 k-points): 86 s on 16 vCPUs (AMD EPYC).", "Together these used 29 vCPU-minutes."]}}